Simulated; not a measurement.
{"formula": "K6Si2O7", "space_group": "P2_1/c", "property": "point defect", "of": {"defect": "Co on Si's site"}, "method": {"name": "r²SCAN supercell at one k-point, searched from several starting structures in PBEsol, corrected for its size, and set against HSE06's band edges", "program": "VASP 6.6.1, with our DFT code for the band edges and the permittivity, and pydefect 0.10.1 for the correction", "known_error": "Twenty-nine levels of Ti to Cu, nearly all in tetrahedral semiconductors, were 0.2 eV from measured ones on average, but both in gaps of over 3.5 eV were 0.8 too high; formation energies were 0.5 eV off for Schottky and Frenkel pairs, nearly all in halides, and a like calculation of neutral oxygen vacancies was 0.8 eV off."}, "notes": ["Charges from +3 to −3 were calculated, in a supercell of 60 atoms whose images lie 10.9 Å apart. There, at one mean-value k-point, away from Γ, VASP relaxed 40 defect structures with PBEsol, and then, with r²SCAN, the best at each charge that the defect held. A relaxation stops, often at its first step in the second functional, once it is predicted to gain under 4 meV more in the first or 8 meV in the second, and that gain is counted. One that runs out of steps may have up to 50 meV left. The size correction (after Kumagai and Oba) uses a static permittivity of 6.3 to 7.8 by axis.", "Only the nearest neighbours are listed, so longer bonds may be left out.", "The remaining notes are on the crystal's structure and ground state.", "The gap in r²SCAN is typically 20 to 30% too narrow, by our tests."], "caution": "Some of these results are doubtful; see the notes after them.", "values": {"stable_charges": null, "transition_levels": null, "formation_energy_with_fermi_level_at_valence_band_top_eV": null, "formation_energy_with_fermi_level_in_mid_gap_eV": null}, "structure": {"cell": {"a": 6.436, "b": 8.87, "c": 10.855, "beta": 124.88}, "sites": [["K", "4e", 0.1028, 0.2179, 0.2224], ["K", "4e", 0.2931, 0.5262, 0.0454], ["K", "4e", 0.4708, 0.149, 0.0857], ["Si", "4e", 0.174, 0.636, 0.6263], ["O", "2a", 0, 0, 0], ["O", "4e", 0.0054, 0.2147, 0.4346], ["O", "4e", 0.2391, 0.5818, 0.7878], ["O", "4e", 0.4279, 0.6589, 0.6287]], "relaxed_in": "r²SCAN", "starting_structure": "a measured one from the Crystallography Open Database"}, "ground_state": {"method": "r²SCAN", "program": "our DFT code", "energy_above_hull_meV_per_atom": 0, "magnetic_order": "none"}, "notes_on_the_results": {"notes": ["The band edges are HSE06's, by our DFT code, 5.3 eV apart. Aligned by the mean electrostatic potential, HSE06's valence-band top lies 0.78 eV below r²SCAN's, and its conduction-band bottom 0.22 eV above r²SCAN's, whose gap is 4.24 eV with the supercell's settings. Unless it is said below, a deep level stays put while those edges move, so its depth changes by that edge's shift.", "The defect's levels aren't settled, since at a charge of +3 and +2 a run didn't finish or didn't settle.", "The study goes on without counting those runs of the defect, so none of the numbers below is settled. That leaves no calculated state at a charge of +3 and +2, though one there may be stable. It may lie far lower, so any formation energy below may be far too high, and any charge beyond those that were calculated is a guess. As the Fermi level rises through the gap, the defect's charge goes from +1 to 0, then −1, then −2. (+1/0) lies 0.74 eV above the valence-band top and 4.51 eV below the conduction-band bottom. (0/−1) lies 3.20 eV above the valence-band top and 2.05 eV below the conduction-band bottom. (−1/−2) lies 5.10 eV above the valence-band top and 0.16 eV below the conduction-band bottom.", "At a charge of −1, with four unpaired electrons and 75% of the atoms' spin on one Co, it has 4 O at 1.81 to 1.93 Å, where Si had 4 O at 1.62 to 1.68 Å. At a charge of −2, with three unpaired electrons and 82% of the atoms' spin on one Co, it has 3 O at 1.81 to 1.92 Å, where Si had 4 O at 1.62 to 1.68 Å (of which 1 O is now 2.59 Å away), and lies 0.5 Å off the site. At a charge of 0, with five unpaired electrons and 65% of the atoms' spin on one Co, it has 4 O at 1.76 to 1.83 Å, where Si had 4 O at 1.62 to 1.68 Å. At a charge of +1, with four unpaired electrons and 64% of the atoms' spin on one Co, it has 4 O at 1.69 to 1.79 Å, where Si had 4 O at 1.62 to 1.68 Å.", "Formation energy, not settled: 0.24 eV with the Fermi level in mid-gap (−0.50 eV at the valence-band top and −1.97 eV at the conduction-band bottom), under the conditions of growth that favour the defect most, with chemical potentials, counted from the elements at 0 K, of −1.32 eV for Co and −7.82 eV for Si, in equilibrium with solid K₆Co₂O₇ from the Materials Project. Where the energy is below zero, the defect would form until it had moved the Fermi level.", "At a charge of −1 the defect can capture a hole from the valence-band top, which frees 3.20 eV. Its luminescence isn't settled, since its levels aren't, so these numbers are only for information. The atoms then move, by 2.1 amu^½ Å in mass-weighted distance, and give 1.02 eV to phonons, so the emission peaks at 2.18 eV. Of that relaxation, 0.52 eV is the correction for the cell's size, mostly for the ions' polarisation beyond it. The motion and its forces are only those within the cell. By the forces that set off that motion, the phonons' mean energy is 67 meV, and so the Huang–Rhys factor is 15. That makes the band 0.62 eV wide at half its height in the cold, and 0.66 eV at 300 K. The two states' parabolas cross 1.2 eV up, which is the classical barrier to capture without light. Any error in HSE06's gap passes into these energies.", "At a charge of +3 and +2 at least one starting structure didn't settle, or rearranged the whole cell, and is left out. Where Co has a partly filled d or f shell, its levels are less sure, since r²SCAN misplaces such a shell. That near the conduction-band bottom, and at so high a charge, (−1/−2) may not lie in the gap at all, given the error of the correction for the cell's size."]}, "run_times": {"this_property": ["Our DFT code, r²SCAN single point (30 atoms, 24 k-points): 13 s on 4 vCPUs (AMD EPYC).", "Our DFT code, HSE06 single point (30 atoms, 12 k-points): 91 s on 16 vCPUs (AMD EPYC).", "Our DFT code, r²SCAN single point with band energies (30 atoms, 40 k-points, bands at 4 k-points): 10 s on 16 vCPUs (AMD EPYC).", "Our DFT code, r²SCAN DFPT Γ-point phonons, permittivity and Born charges with their ground state (30 atoms, 24 k-points, further k-points of its own for the field's response): 84 s on 16 vCPUs (AMD EPYC).", "pydefect, finite-size charge corrections, 42 runs: 2 to 3 s each on 4 vCPUs, summing to 93 s.", "Its runs, timed or not, include those on the perfect crystal, and any on an element, but not those behind its hull of competing phases."]}}